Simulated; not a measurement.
{"formula": "K3NaTh2O6", "space_group": "C2/c", "property": "elastic stiffness", "method": {"name": "r²SCAN, from the stresses under strains of about 1% with the atoms relaxed, at 0 K", "program": "dft", "known_error": "In our tests of r²SCAN on semiconductors and insulators without moments, the bulk modulus was typically 6% from the measured one (167 crystals), and the shear modulus 4%, mostly too high (57)."}, "notes": ["The constants are the independent ones, in Voigt's notation, with x along a and y in the plane of a and b.", "The first three moduli are a polycrystal's, as Hill's means of Reuss's and Voigt's bounds, and they give the sound speeds and the Debye temperature. The hydrostatic bulk modulus is a single crystal's, in the limit of zero pressure. The minimum conductivity is Cahill's estimate of what vibrations alone would carry in the same solid fully disordered, at high temperature, and isn't the crystal's.", "An elastically stable crystal can still have unstable vibrations.", "The values leave out spin–orbit coupling.", "The remaining notes are on the crystal's structure and ground state.", "The gap in r²SCAN is typically 20 to 30% too narrow, by our tests.", "With spin–orbit coupling a gap in r²SCAN is usually too narrow, so it needn't be nearer the real one than the gap without."], "values": {"bulk_modulus_GPa": 63.3, "shear_modulus_GPa": 31.5, "young_modulus_GPa": 81.0, "poisson_ratio": 0.29, "elastically_stable": true, "elastic_constants_GPa": {"C11": 129, "C12": 61.1, "C13": 25.8, "C22": 128, "C23": 25.4, "C33": 102, "C44": 24.2, "C55": 23.4, "C66": 35.0, "C15": -2.7, "C25": 4.6, "C35": 1.3, "C46": 4.1}, "density_g_per_cm3": 5.45, "hydrostatic_bulk_modulus_GPa": 61.8, "bulk_modulus_bounds_GPa": [61.8, 64.8], "shear_modulus_bounds_GPa": [30.0, 32.9], "universal_anisotropy_index": 0.53, "bulk_over_shear_modulus": 2.01, "young_moduli_along_x_y_z_GPa": [96.6, 96.1, 94.6], "linear_compressibilities_along_x_y_z_per_TPa": [4.16, 4.31, 7.72], "longitudinal_sound_speed_km_per_s": 4.39, "transverse_sound_speed_km_per_s": 2.4, "mean_sound_speed_km_per_s": 2.68, "debye_temperature_K": 306, "minimum_lattice_thermal_conductivity_W_per_m_K": 0.75}, "structure": {"cell": {"a": 6.292, "b": 10.904, "c": 12.613, "beta": 99.54}, "sites": [["K", "4c", 0.25, 0.25, 0], ["K", "8f", 0.2326, 0.0776, 0.4998], ["Na", "4e", 0, 0.9164, 0.25], ["Th", "4e", 0, 0.2506, 0.25], ["Th", "4e", 0, 0.5833, 0.25], ["O", "8f", 0.0991, 0.4166, 0.1517], ["O", "8f", 0.151, 0.2671, 0.6521], ["O", "8f", 0.1503, 0.0995, 0.1527]], "relaxed_in": "r²SCAN", "starting_structure": "a measured one from the Crystallography Open Database"}, "ground_state": {"method": "r²SCAN", "program": "dft", "energy_above_hull_meV_per_atom": 3, "magnetic_order": "none"}, "run_times": {"this_property": ["r²SCAN relaxation in a fixed cell for the elastic constants, 9 runs (24 atoms, 50 k-points): from 16 s (3 steps) to 35 s (5 steps) on 16 vCPUs (AMD EPYC), summing to 3.4 min."]}}